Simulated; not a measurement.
{"formula": "ZrNbO4F", "space_group": "P222_1", "property": "Bader charges", "method": {"name": "r²SCAN, with Bader's analysis of the density", "program": "our DFT code", "known_error": "In our tests on over 100 crystals, our DFT code's and VASP's mean charges of an element differed by 0.01 e in the median, and by about 0.3 e at most, in perchlorates, where our DFT code's match a calculation with all the electrons."}, "notes": ["Sites are numbered by element in the order of the structure's list, and are given only where an element's atoms differ by 0.05 e or more.", "A Bader charge is not an oxidation state: in a salt it's usually smaller, and in an alloy it also counts how the atoms share the space.", "Our own script averages the atoms' charges, and gives any maximum of the density on a bond between two like atoms of a non-metal or metalloid to those atoms.", "The remaining notes are on the crystal's structure and ground state.", "In a wide-gap oxide of Ti, V, Nb, Ta, Mo or W, the gap in r²SCAN is typically 0 to 15% below the measured edge of absorption, by our tests."], "structure": {"cell": {"a": 4.147, "b": 6.215, "c": 7.241}, "sites": [["Zr", "2c", 0, 0.4548, 0.25], ["Nb", "2a", 0.9051, 0, 0], ["O", "2a", 0.4809, 0, 0], ["O", "2c", 0, 0.1103, 0.25], ["O", "4e", 0.0151, 0.3097, 0.5554], ["F", "2d", 0.5, 0.4361, 0.25]], "relaxed_in": "r²SCAN", "starting_structure": "a calculated one, made by putting other elements into a structure from the Materials Project or the Crystallography Open Database and relaxing it with the learned potential PET-OMat"}, "values": {"mean_charges_e": {"Zr": 2.77, "Nb": 2.87, "O": -1.22, "F": -0.77}, "charges_of_unlike_sites_e": {"O1": -1.07, "O2": -1.26, "O3": -1.27}, "mean_basin_volumes_Å3": {"Zr": 10.1, "Nb": 9.4, "O": 14.7, "F": 14.9}}, "ground_state": {"method": "r²SCAN", "program": "our DFT code", "energy_above_hull_meV_per_atom": 37, "magnetic_order": "none"}, "run_times": {"this_property": ["Our DFT code, r²SCAN single point with Bader charges (14 atoms, 210 k-points): 25 s on 4 vCPUs (AMD EPYC)."]}}